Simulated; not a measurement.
{"formula": "Nb2CrRh", "space_group": "P4/mmm", "property": "Bader charges", "method": {"name": "r²SCAN, with Bader's analysis of the density", "program": "our DFT code", "known_error": "In our tests on over 100 crystals, our DFT code's and VASP's mean charges of an element differed by 0.01 e in the median, and by about 0.3 e at most, in perchlorates, where our DFT code's match a calculation with all the electrons."}, "notes": ["A Bader charge is not an oxidation state: in a salt it's usually smaller, and in an alloy it also counts how the atoms share the space.", "Our own script averages the atoms' charges, and gives any maximum of the density on a bond between two like atoms of a non-metal or metalloid to those atoms.", "Electrons between the atoms, as in an electride, count as an atom's unless the density has a maximum there.", "The remaining notes are on the crystal's structure and ground state.", "r²SCAN puts the magnetic metals Cr, Fe and Co too low in energy beside many of their compounds, so one that has been made can seem unstable, most of all where that element is among its competing phases."], "values": {"mean_charges_e": {"Nb": 0.74, "Cr": -0.26, "Rh": -1.21}, "mean_basin_volumes_Å3": {"Nb": 14.6, "Cr": 13.1, "Rh": 18.8}}, "structure": {"cell": {"a": 3.112, "c": 6.307}, "sites": [["Nb", "2g", 0, 0, 0.2341], ["Cr", "1c", 0.5, 0.5, 0], ["Rh", "1d", 0.5, 0.5, 0.5]], "relaxed_in": "r²SCAN", "starting_structure": "a calculated one from the Alexandria database"}, "ground_state": {"method": "r²SCAN", "program": "our DFT code", "energy_above_hull_meV_per_atom": 122, "magnetic_order": "none"}, "run_times": {"this_property": ["Our DFT code, r²SCAN single point with Bader charges (4 atoms, 3,388 k-points): 23 s on 4 vCPUs (Intel Xeon)."]}}